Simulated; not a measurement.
{"formula": "MnSO4·H2O", "space_group": "C2/c", "property": "band gap", "method": {"name": "HSE06, without phonons or spin–orbit coupling", "program": "dft", "known_error": "We have no test on such salts of divalent manganese, and in our tests on ten ionic halides without moments, to which it gave 4 to 6 eV, HSE06 was 1.1 to 2.6 eV narrower than the measured band gap."}, "notes": ["Whether the gap is direct is judged in the zone of the magnetic cell, which is twice as large as the crystal's primitive cell and folds its bands.", "Excitations within a partly filled d shell can absorb light far below this gap.", "The remaining notes are on the crystal's structure and ground state.", "r²SCAN+U can choose the wrong magnetic order, or give one to a crystal that really has none."], "values": {"band_gap_eV": 5.64, "gap_type": "indirect", "least_direct_gap_eV": 5.7, "sizes_of_the_largest_moments_within_atomic_spheres_μB": {"Mn": 4.26}}, "structure": {"cell": {"a": 6.924, "b": 7.915, "c": 7.806, "beta": 115.56}, "sites": [["Mn", "4c", 0.25, 0.25, 0], ["H", "8f", 0.09, 0.0341, 0.7111], ["S", "4e", 0, 0.4107, 0.25], ["O", "4e", 0, 0.8935, 0.25], ["O", "8f", 0.0186, 0.3047, 0.1032], ["O", "8f", 0.193, 0.4791, 0.8365]], "relaxed_in": "r²SCAN+U (U = 1.7 eV on Mn)", "starting_structure": "a measured one from the Crystallography Open Database"}, "ground_state": {"method": "r²SCAN+U", "program": "dft", "energy_above_hull_meV_per_atom": 0, "band_gap_eV": 4.51, "magnetic_order": "antiferromagnetic"}, "run_times": {"this_property": ["HSE06 single point with band energies (36 atoms, 20 k-points, bands at 6 k-points, spin-polarised): 57 s on 16 vCPUs (AMD EPYC)."]}}